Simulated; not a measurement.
{"formula": "C24H26Br2Si2", "space_group": "P-1", "property": "refractive index and optical absorption", "method": {"name": "r²SCAN+rVV10 by independent particles, moved to HSE06's gap, without excitons, local fields, phonons or spin–orbit coupling", "program": "dft", "known_error": "In our tests on three crystals of molecules or rare-gas atoms the refractive index was 6 to 9% too high, partly because their relaxed cells are denser than the measured ones."}, "notes": ["Local fields, which are strong in a molecule or a molecular ion, would lower the index most along its bonds, and can halve the birefringence.", "The onsets rest on HSE06's gap, which is too narrow in such crystals, and leave out excitons, which lower a real edge and so take back much of that error, or reverse it. In our two tests, that gap lay 0.3 and 0.4 eV above the measured edge of absorption.", "Coordinates of k are in the reciprocal axes of the conventional cell.", "The remaining notes are on the crystal's structure and ground state.", "In a crystal of molecules, the gap in r²SCAN+rVV10 was typically 35 to 45% narrower than by G₀W₀ in our tests."], "caution": "Some of these results are doubtful; see the notes after them.", "values": {"refractive_index_at_long_wavelengths": 1.82, "electronic_permittivity": 3.32, "refractive_index_at_589_nm": 1.93, "refractive_index_at_589_nm_by_polarisation": {"at 28° from b": 1.63, "at 43° from a": 2.0, "at 28° from c": 2.14}, "birefringence_at_long_wavelengths": 0.342, "birefringence_at_589_nm": 0.509, "abbe_number": 6.4, "onset_of_direct_absorption_at_1_per_μm_eV": 2.95, "onset_above_band_gap_eV": 0.02, "onset_of_direct_absorption_at_10_per_μm_eV": 2.97, "direct_absorption_at_589_nm_per_μm": 0, "efficiency_of_an_ideal_solar_cell_0.5_μm_thick_by_direct_absorption_percent": 3.3}, "structure": {"cell": {"a": 7.406, "b": 8.981, "c": 9.814, "alpha": 112.52, "beta": 96.25, "gamma": 94.85}, "sites": [["Si", "2i", 0.224, 0.2969, 0.0328], ["C", "2i", 0.0398, 0.993, 0.438], ["C", "2i", 0.0486, 0.1054, 0.708], ["C", "2i", 0.069, 0.2648, 0.159], ["C", "2i", 0.1143, 0.1827, 0.8388], ["C", "2i", 0.2213, 0.0804, 0.4446], ["C", "2i", 0.2688, 0.5163, 0.063], ["C", "2i", 0.2773, 0.2423, 0.5428], ["C", "2i", 0.3391, 1.0005, 0.3465], ["C", "2i", 0.442, 0.213, 0.057], ["C", "2i", 0.4484, 0.3211, 0.5461], ["C", "2i", 0.4353, 0.7639, 0.5481], ["C", "2i", 0.4883, 0.9237, 0.6492], ["H", "2i", 0.0347, 0.1357, 0.1354], ["H", "2i", 0.059, 0.6852, 0.8508], ["H", "2i", 0.1356, 0.325, 0.2752], ["H", "2i", 0.1434, 0.5731, 0.0752], ["H", "2i", 0.1858, 0.309, 0.6153], ["H", "2i", 0.2955, 0.8758, 0.2678], ["H", "2i", 0.3251, 0.5288, 0.9691], ["H", "2i", 0.3675, 0.5849, 0.1641], ["H", "2i", 0.4098, 0.0899, 0.0517], ["H", "2i", 0.3954, 0.9877, 0.7219], ["H", "2i", 0.5247, 0.2856, 0.1658], ["H", "2i", 0.4895, 0.4477, 0.6199], ["H", "2i", 0.4739, 0.7919, 0.029], ["Br", "2i", 0.198, 0.6597, 0.5404]], "relaxed_in": "r²SCAN+rVV10", "starting_structure": "a measured one from the Crystallography Open Database"}, "ground_state": {"method": "r²SCAN+rVV10", "program": "dft", "energy_above_hull_meV_per_atom": 214, "magnetic_order": "none"}, "notes_on_the_results": {"notes": ["Every transition is moved up by 0.62 eV, which makes the least direct gap 2.95 eV, as in HSE06. The band gap in HSE06 is 2.92 eV, and without phonons nothing is absorbed between the two.", "The transition across r²SCAN+rVV10's least direct gap, at the zone-boundary point k = (0.5, 0.5, −0.5), is allowed: its Kane energy 2|p|²/m is 1.08 eV, as a mean over polarisations.", "Some polarisation reaches 1 per μm at 2.95 eV, but from 3.39 to 3.73 eV none does, and only at 4.08 eV do they all. The first polarisation lies at 28° from c and the last at 24° from b, 87° apart. In between, the strongest absorption falls back to 0.00 per μm, at 3.39 eV.", "Up to 10 eV, the mean ε₂, smoothed by 0.1 eV, has 5 peaks, of which the lowest in energy and the most prominent are 4.3 at 3.1 eV, 2.9 at 4.1 eV, 2.8 at 6.1 eV and 1.8 at 6.9 eV.", "Sunlight (AM1.5G) offers 2.3 mA/cm² above the band gap of 2.92 eV, of which a film 500 nm thick on a mirror, with no reflection at its front, absorbs 1.4. With only the radiative loss of a perfect absorber with that gap, a film's efficiency would be 3.3%.", "A weaker band lies below the main absorption, and the onset at 1 per μm may be either's."]}, "run_times": {"this_property": ["HSE06 single point with band energies (54 atoms, 18 k-points, bands at 6 k-points): 33 s on 32 vCPUs (Intel Xeon).", "r²SCAN+rVV10 single point with independent-particle optics (54 atoms, 36 k-points, 210 bands, k·p interpolation between the k-points): 56 s on 16 vCPUs (Intel Xeon).", "r²SCAN+rVV10 single point with independent-particle optics (54 atoms, 36 k-points, 1 k-point for the optics, 72 empty bands): 58 s on 16 vCPUs (Intel Xeon).", "Together these used 48 vCPU-minutes."]}}